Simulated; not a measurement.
{"formula": "CoRh2S4", "space_group": "Fd-3m", "property": "pair of antisites", "of": {"defect": "Co and Rh on each other's sites", "charge": 0}, "method": {"name": "r²SCAN supercell, relaxed in a fixed cell", "program": "dft", "known_error": "It wasn't checked against measurement; in our tests larger cells changed it by up to 0.52 eV, and may change it by more where the two atoms aren't neighbours or leave their sites."}, "notes": ["Two nearby atoms of unlike elements, from among Co and Rh, were exchanged in an antiferromagnetic supercell of 84 atoms that repeats every 12.0 Å, and all atoms were relaxed in the fixed cell.", "Only the neutral defect was calculated, though in a crystal with a gap a charged one may cost less.", "The remaining notes are on the crystal's structure and ground state.", "r²SCAN's large moments can open a gap in a chalcogenide or pnictide of Fe, Co or Ni that is really a metal, as FeSe is, though a real gap may also be over twice as wide.", "r²SCAN can choose the wrong magnetic order, or give one to a crystal that really has none."], "caution": "Some of these results are doubtful; see the notes after them.", "values": {"energy_to_exchange_two_nearby_atoms_eV": 0.91}, "structure": {"origin_choice": 2, "cell": {"a": 9.822}, "sites": [["Co", "8a", 0.125, 0.125, 0.125], ["Rh", "16d", 0.5, 0.5, 0.5], ["S", "32e", 0.2589, 0.2589, 0.2589]], "relaxed_in": "r²SCAN", "starting_structure": "a calculated one from the Materials Project"}, "ground_state": {"method": "r²SCAN", "program": "dft", "energy_above_hull_meV_per_atom": 0, "magnetic_order": "antiferromagnetic"}, "notes_on_the_results": {"notes": ["Those differ slightly, which adds to the error of any difference between the runs, and can by itself fail a check.", "The pair is Co–Rh (4.07 Å), whose exchange takes 0.91 eV.", "The mean distance to the atoms that were nearest to each site goes from 2.28 to 2.31 Å with Rh on Co's site (4 S) and from 2.37 to 2.29 Å with Co on Rh's site (6 S).", "The exchanged atoms' moments: Rh +0.9 μB, against +0.0 on its own site; Co +0.1 μB, against +2.1 on its own site. Each is counted in a sphere whose size follows the atom's shortest bond, so part of a change can come from that. The crystal's gap in r²SCAN is 0.47 eV, and the swap leaves no level deep in it, and no free electrons or holes.", "A learned potential (PET-OMat) gave DFT its first guess, and found no other low minimum by pushing the atoms around this pair, leaving aside any in which it goes back."]}, "run_times": {"this_property": ["The learned potential PET-OMat, relaxations of a supercell with an antisite pair (84 atoms, 1 defect position): 52 s on 16 vCPUs (AMD EPYC).", "r²SCAN relaxation in a fixed cell (84 atoms, 8 k-points, spin-polarised, 4 steps): 7 s on one H100 GPU.", "r²SCAN relaxation in a fixed cell (84 atoms, 8 k-points, spin-polarised, 4 steps): 69 s on 16 vCPUs (AMD EPYC).", "r²SCAN single point (84 atoms, 8 k-points, spin-polarised): 18 s on one H100 GPU.", "r²SCAN single point, 3 runs (spin-polarised): from 42 s (14 atoms, 48 k-points) to 5.3 min (84 atoms, 8 k-points) on 4 vCPUs (Intel Xeon), summing to 7.9 min.", "r²SCAN single point (84 atoms, 8 k-points, spin-polarised): 97 s on 16 vCPUs (AMD EPYC).", "r²SCAN single point (84 atoms, 3×3×3 k-mesh, spin-polarised): 10 s on one H100 GPU.", "Together these used 90 vCPU-minutes and 35 s of an H100.", "Its runs, timed or not, include those on the perfect crystal."]}}